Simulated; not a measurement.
{"series": "Grain boundaries in Ga2O3 (β phase): twins by 180° about the boundary's normal", "what_changes": "the plane", "about": "These values are gathered from the members' own records, and the series may have further members that aren't given here. A pair of members is compared in the methods that have both. The methods disagree on it if two put it in opposite orders, each by more than any stated margin, and it's otherwise too close to tell if one is within that margin. Signs are counted likewise. A percentage is null where the mean size is within the margin. Agreement between methods doesn't show that they're right.", "quantities": [{"quantity": "the boundary's energy, in J/m²", "methods_and_checks": [{"for": ["(100) twin boundary", "(-201) twin boundary", "(201) twin boundary", "(110) twin boundary", "(-401) twin boundary", "(-101) twin boundary", "(-111) twin boundary", "(111) twin boundary", "(401) twin boundary", "(-311) twin boundary", "(101) twin boundary", "(311) twin boundary", "(-112) twin boundary", "(-312) twin boundary", "(112) twin boundary", "(-203) twin boundary", "(-301) twin boundary"], "about": "DFT at 0 K in the DFT code, on the lowest form that a search with potentials found, but for any that was set aside. r²SCAN relaxed it, and HSE06 and PBEsol are single points, scaled to their own bulk volumes. The boundary has the crystal's own composition. The parted faces keep the boundary's repeat, with no larger reconstruction, and may keep part of the boundary. A larger repeat or a further search may find a weaker cut. Too few measurements could be compared to pass or fail our energies of oxides' boundaries. The mean error of r²SCAN was 0.83 J/m² for 2 loosely measured polycrystals, MgO and Al₂O₃ (45% of their size). Two or three ordered boundaries stood for each."}, {"for": ["(001) twin boundary"], "about": "DFT at 0 K in the DFT code, on the lowest form that a search with potentials found, but for any that was set aside. r²SCAN relaxed it, and HSE06 and PBEsol are single points, scaled to their own bulk volumes. The boundary has the crystal's own composition. The parted faces keep the boundary's repeat, or a small multiple of it, with no larger reconstruction, and may keep part of the boundary. A larger repeat or a further search may find a weaker cut. Too few measurements could be compared to pass or fail our energies of oxides' boundaries. The mean error of r²SCAN was 0.83 J/m² for 2 loosely measured polycrystals, MgO and Al₂O₃ (45% of their size). Two or three ordered boundaries stood for each."}], "members": [{"member": "(100) twin boundary", "note": "On average its cut runs about 3 Å to one side of the boundary's plane, so one face may keep most or all of the boundary.", "r²SCAN": 0.011, "HSE06": 0.014, "PBEsol": 0.009}, {"member": "(001) twin boundary", "r²SCAN": 0.843, "HSE06": 0.627, "PBEsol": 0.705}, {"member": "(-201) twin boundary", "r²SCAN": 0.253, "HSE06": 0.254, "PBEsol": 0.234}, {"member": "(201) twin boundary", "note": "The grains are distorted even in their middles (an atom's neighbours lie up to 0.13 Å from their places), so the two boundaries interact. ", "r²SCAN": 1.053, "HSE06": 0.961, "PBEsol": 1.013}, {"member": "(110) twin boundary", "note": "Few or none of the search's random starts led straight to this form, so a lower one may well exist.", "r²SCAN": 1.195, "HSE06": 1.172, "PBEsol": 1.09}, {"member": "(-401) twin boundary", "r²SCAN": 0.981, "HSE06": 0.974, "PBEsol": 0.891}, {"member": "(-101) twin boundary", "note": "On average its cut runs about 3 Å to one side of the boundary's plane, so one face may keep most or all of the boundary.", "r²SCAN": 1.146, "HSE06": 1.138, "PBEsol": 1.04}, {"member": "(-111) twin boundary", "r²SCAN": 1.125, "HSE06": 1.017, "PBEsol": 1.064}, {"member": "(111) twin boundary", "r²SCAN": 0.742, "HSE06": 0.779, "PBEsol": 0.664}, {"member": "(401) twin boundary", "r²SCAN": 0.996, "HSE06": 0.929, "PBEsol": 0.939}, {"member": "(-311) twin boundary", "r²SCAN": 1.022, "HSE06": 0.985, "PBEsol": 0.951}, {"member": "(101) twin boundary", "r²SCAN": 0.274, "HSE06": 0.27, "PBEsol": 0.252}, {"member": "(311) twin boundary", "note": "Few or none of the search's random starts led straight to this form, so a lower one may well exist. On average its cut runs about 2 Å to one side of the boundary's plane, so one face may keep most or all of the boundary.", "r²SCAN": 1.399, "HSE06": 1.387, "PBEsol": 1.285}, {"member": "(-112) twin boundary", "r²SCAN": 0.651, "HSE06": 0.644, "PBEsol": 0.606}, {"member": "(-312) twin boundary", "note": "Few or none of the search's random starts led straight to this form, so a lower one may well exist.", "r²SCAN": 1.38, "HSE06": 1.312, "PBEsol": 1.263}, {"member": "(112) twin boundary", "r²SCAN": 1.404, "HSE06": 1.337, "PBEsol": 1.293}, {"member": "(-203) twin boundary", "note": "The grains are distorted even in their middles (an atom's neighbours lie up to 0.25 Å from their places), so the two boundaries interact. ", "r²SCAN": 1.0, "HSE06": 0.97, "PBEsol": 0.924}, {"member": "(-301) twin boundary", "r²SCAN": 1.076, "HSE06": 1.044, "PBEsol": 0.98}], "agreement": {"margin": 0.02, "all methods": {"on_each_member's_sign": {"agree": 17, "disagree": 0, "too_close_to_tell": 1}, "on_each_pair's_order": {"agree": 136, "disagree": 6, "too_close_to_tell": 11}}, "HSE06 against r²SCAN": {"on_each_member's_sign": {"agree": 17, "disagree": 0, "too_close_to_tell": 1}, "on_each_pair's_order": {"agree": 139, "disagree": 3, "too_close_to_tell": 11}, "mean_difference": -0.0409, "mean_absolute_difference_as_percent_of_the_mean_size": 4.9, "mean_absolute_difference_in_changes_between_members_as_percent_of_their_mean_size": 13.4}, "PBEsol against r²SCAN": {"on_each_member's_sign": {"agree": 17, "disagree": 0, "too_close_to_tell": 1}, "on_each_pair's_order": {"agree": 144, "disagree": 2, "too_close_to_tell": 7}, "mean_difference": -0.0749, "mean_absolute_difference_as_percent_of_the_mean_size": 8.1, "mean_absolute_difference_in_changes_between_members_as_percent_of_their_mean_size": 10.2}}}, {"quantity": "the work of separation, in J/m²", "methods_and_checks": [{"for": ["(100) twin boundary", "(-201) twin boundary", "(201) twin boundary", "(110) twin boundary", "(-401) twin boundary", "(-101) twin boundary", "(-111) twin boundary", "(111) twin boundary", "(401) twin boundary", "(-311) twin boundary", "(101) twin boundary", "(311) twin boundary", "(-112) twin boundary", "(-312) twin boundary", "(112) twin boundary", "(-203) twin boundary", "(-301) twin boundary"], "about": "DFT at 0 K in the DFT code, on the lowest form that a search with potentials found, but for any that was set aside. r²SCAN relaxed it, and HSE06 and PBEsol are single points, scaled to their own bulk volumes. The boundary has the crystal's own composition. The parted faces keep the boundary's repeat, with no larger reconstruction, and may keep part of the boundary. A larger repeat or a further search may find a weaker cut. Too few measurements could be compared to pass or fail our energies of oxides' boundaries. The mean error of r²SCAN was 0.83 J/m² for 2 loosely measured polycrystals, MgO and Al₂O₃ (45% of their size). Two or three ordered boundaries stood for each."}, {"for": ["(001) twin boundary"], "about": "DFT at 0 K in the DFT code, on the lowest form that a search with potentials found, but for any that was set aside. r²SCAN relaxed it, and HSE06 and PBEsol are single points, scaled to their own bulk volumes. The boundary has the crystal's own composition. The parted faces keep the boundary's repeat, or a small multiple of it, with no larger reconstruction, and may keep part of the boundary. A larger repeat or a further search may find a weaker cut. Too few measurements could be compared to pass or fail our energies of oxides' boundaries. The mean error of r²SCAN was 0.83 J/m² for 2 loosely measured polycrystals, MgO and Al₂O₃ (45% of their size). Two or three ordered boundaries stood for each."}], "members": [{"member": "(100) twin boundary", "note": "On average its cut runs about 3 Å to one side of the boundary's plane, so one face may keep most or all of the boundary.", "r²SCAN": 1.34, "HSE06": 1.08, "PBEsol": 1.19}, {"member": "(001) twin boundary", "r²SCAN": 1.67, "HSE06": 1.55, "PBEsol": 1.52}, {"member": "(-201) twin boundary", "r²SCAN": 1.9, "HSE06": 1.64, "PBEsol": 1.6}, {"member": "(201) twin boundary", "note": "The grains are distorted even in their middles (an atom's neighbours lie up to 0.13 Å from their places), so the two boundaries interact. ", "r²SCAN": 1.98, "HSE06": 1.79, "PBEsol": 1.67}, {"member": "(110) twin boundary", "note": "Few or none of the search's random starts led straight to this form, so a lower one may well exist.", "r²SCAN": 1.72, "HSE06": 1.37, "PBEsol": 1.53}, {"member": "(-401) twin boundary", "r²SCAN": 1.16, "HSE06": 0.89, "PBEsol": 0.96}, {"member": "(-101) twin boundary", "note": "On average its cut runs about 3 Å to one side of the boundary's plane, so one face may keep most or all of the boundary.", "r²SCAN": 1.49, "HSE06": 1.07, "PBEsol": 1.27}, {"member": "(-111) twin boundary", "r²SCAN": 2.07, "HSE06": 1.74, "PBEsol": 1.84}, {"member": "(111) twin boundary", "r²SCAN": 2.35, "HSE06": 2.05, "PBEsol": 2.13}, {"member": "(401) twin boundary", "r²SCAN": 1.55, "HSE06": 1.29, "PBEsol": 1.3}, {"member": "(-311) twin boundary", "r²SCAN": 2.44, "HSE06": 2.1, "PBEsol": 2.19}, {"member": "(101) twin boundary", "r²SCAN": 2.76, "HSE06": 2.36, "PBEsol": 2.41}, {"member": "(311) twin boundary", "note": "Few or none of the search's random starts led straight to this form, so a lower one may well exist. On average its cut runs about 2 Å to one side of the boundary's plane, so one face may keep most or all of the boundary.", "r²SCAN": 1.79, "HSE06": 1.48, "PBEsol": 1.62}, {"member": "(-112) twin boundary", "r²SCAN": 1.6, "HSE06": 1.36, "PBEsol": 1.42}, {"member": "(-312) twin boundary", "note": "Few or none of the search's random starts led straight to this form, so a lower one may well exist.", "r²SCAN": 1.74, "HSE06": 1.47, "PBEsol": 1.54}, {"member": "(112) twin boundary", "r²SCAN": 1.7, "HSE06": 1.44, "PBEsol": 1.54}, {"member": "(-203) twin boundary", "note": "The grains are distorted even in their middles (an atom's neighbours lie up to 0.25 Å from their places), so the two boundaries interact. ", "r²SCAN": 1.74, "HSE06": 1.38, "PBEsol": 1.53}, {"member": "(-301) twin boundary", "r²SCAN": 1.41, "HSE06": 1.17, "PBEsol": 1.2}], "agreement": {"margin": 0.04, "all methods": {"on_each_member's_sign": {"agree": 18, "disagree": 0}, "on_each_pair's_order": {"agree": 132, "disagree": 6, "too_close_to_tell": 15}}, "HSE06 against r²SCAN": {"on_each_member's_sign": {"agree": 18, "disagree": 0}, "on_each_pair's_order": {"agree": 135, "disagree": 6, "too_close_to_tell": 12}, "mean_difference": -0.288, "mean_absolute_difference_as_percent_of_the_mean_size": 16.0, "mean_absolute_difference_in_changes_between_members_as_percent_of_their_mean_size": 18.3}, "PBEsol against r²SCAN": {"on_each_member's_sign": {"agree": 18, "disagree": 0}, "on_each_pair's_order": {"agree": 140, "disagree": 0, "too_close_to_tell": 13}, "mean_difference": -0.219, "mean_absolute_difference_as_percent_of_the_mean_size": 12.2, "mean_absolute_difference_in_changes_between_members_as_percent_of_their_mean_size": 13.9}}}, {"quantity": "the excess volume, in Å³/Å²", "methods_and_checks": [{"for": ["(100) twin boundary", "(-201) twin boundary", "(201) twin boundary", "(110) twin boundary", "(-401) twin boundary", "(-101) twin boundary", "(-111) twin boundary", "(111) twin boundary", "(401) twin boundary", "(-311) twin boundary", "(101) twin boundary", "(311) twin boundary", "(-112) twin boundary", "(-312) twin boundary", "(112) twin boundary", "(-203) twin boundary", "(-301) twin boundary"], "about": "DFT at 0 K in the DFT code, on the lowest form that a search with potentials found, but for any that was set aside. r²SCAN relaxed it, and HSE06 and PBEsol are single points, scaled to their own bulk volumes. The boundary has the crystal's own composition. The parted faces keep the boundary's repeat, with no larger reconstruction, and may keep part of the boundary. A larger repeat or a further search may find a weaker cut. Too few measurements could be compared to pass or fail our energies of oxides' boundaries. The mean error of r²SCAN was 0.83 J/m² for 2 loosely measured polycrystals, MgO and Al₂O₃ (45% of their size). Two or three ordered boundaries stood for each."}, {"for": ["(001) twin boundary"], "about": "DFT at 0 K in the DFT code, on the lowest form that a search with potentials found, but for any that was set aside. r²SCAN relaxed it, and HSE06 and PBEsol are single points, scaled to their own bulk volumes. The boundary has the crystal's own composition. The parted faces keep the boundary's repeat, or a small multiple of it, with no larger reconstruction, and may keep part of the boundary. A larger repeat or a further search may find a weaker cut. Too few measurements could be compared to pass or fail our energies of oxides' boundaries. The mean error of r²SCAN was 0.83 J/m² for 2 loosely measured polycrystals, MgO and Al₂O₃ (45% of their size). Two or three ordered boundaries stood for each."}], "members": [{"member": "(100) twin boundary", "note": "On average its cut runs about 3 Å to one side of the boundary's plane, so one face may keep most or all of the boundary.", "r²SCAN": -0.02}, {"member": "(001) twin boundary", "r²SCAN": 1.84}, {"member": "(-201) twin boundary", "r²SCAN": 0.02}, {"member": "(201) twin boundary", "note": "The grains are distorted even in their middles (an atom's neighbours lie up to 0.13 Å from their places), so the two boundaries interact. ", "r²SCAN": 0.26}, {"member": "(110) twin boundary", "note": "Few or none of the search's random starts led straight to this form, so a lower one may well exist.", "r²SCAN": 0.04}, {"member": "(-401) twin boundary", "r²SCAN": 0.09}, {"member": "(-101) twin boundary", "note": "On average its cut runs about 3 Å to one side of the boundary's plane, so one face may keep most or all of the boundary.", "r²SCAN": 0.08}, {"member": "(-111) twin boundary", "r²SCAN": 0.66}, {"member": "(111) twin boundary", "r²SCAN": -0.01}, {"member": "(401) twin boundary", "r²SCAN": 0.37}, {"member": "(-311) twin boundary", "r²SCAN": 0.24}, {"member": "(101) twin boundary", "r²SCAN": 0.02}, {"member": "(311) twin boundary", "note": "Few or none of the search's random starts led straight to this form, so a lower one may well exist. On average its cut runs about 2 Å to one side of the boundary's plane, so one face may keep most or all of the boundary.", "r²SCAN": 0.14}, {"member": "(-112) twin boundary", "r²SCAN": 0.05}, {"member": "(-312) twin boundary", "note": "Few or none of the search's random starts led straight to this form, so a lower one may well exist.", "r²SCAN": 0.42}, {"member": "(112) twin boundary", "r²SCAN": 0.45}, {"member": "(-203) twin boundary", "note": "The grains are distorted even in their middles (an atom's neighbours lie up to 0.25 Å from their places), so the two boundaries interact. ", "r²SCAN": 0.19}, {"member": "(-301) twin boundary", "r²SCAN": 0.41}]}]}